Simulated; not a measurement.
{"formula": "Sc3Mg3PdAu2", "space_group": "P-62m", "property": "optical response and colour of a metal", "method": {"name": "r²SCAN", "program": "dft", "known_error": "In our tests on 21 metals, its reflectance near 633 nm missed the measured one by 4 percentage points in the median, but by 19 to 28 in copper, TiN and AuAl₂, and in an earlier test by 38 in VN."}, "notes": ["The spectrum is that of independent particles, without local fields or spin–orbit coupling. The free electrons' damping isn't calculated, but taken as 0.1 eV. The transitions between bands are smeared by 0.1 eV, and their lifetimes, which would smooth peaks and dips, are left out.", "A reflectance is a flat surface's at normal incidence, and the colour is that of its mirror reflection in daylight. They and ε are means over polarisations. The film is free-standing and has that mean ε, and the sunlight is AM1.5G. The sphere is far smaller than the wavelength, and a value for a range is a mean over photon energy.", "r²SCAN puts the filled d bands of Au too high, so any transitions from them begin too low, in a true metal by some tenths of an eV.", "The lowest plasmon is taken as the first energy at which ε₁ rises through zero with an ε₂ under 2, or under 5 if that zero is sharp. The strongest peak of energy loss can lie far higher."], "structure": {"cell": {"a": 7.299, "c": 3.856}, "sites": [["Sc", "3f", 0.4088, 0, 0], ["Mg", "3g", 0.7502, 0, 0.5], ["Pd", "1a", 0, 0, 0], ["Au", "2d", "1/3", "2/3", 0.5]], "relaxed_in": "r²SCAN", "starting_structure": "a calculated one from the Open Quantum Materials Database"}, "values": {"unscreened_plasma_energy_of_free_electrons_eV": 3.81, "least_unscreened_plasma_energy_over_polarisations_eV": 3.22, "polarisation_of_plasmon_and_onset": "along c", "lowest_plasmon_eV": 4.54, "interband_onset_eV": null, "width_of_clear_window_above_plasmon_eV": 0.0, "reflectance_percent": {"450 nm": 51, "550 nm": 59, "633 nm": 63, "650 nm": 64}, "permittivity_at_633_nm": {"ε1": -8.8, "ε2": 13}, "interband_ε2": {"0.5 eV": 69, "0.75 eV": 49, "1 eV": 34, "1.25 eV": 23, "1.5 eV": 27, "2 eV": 13, "3 eV": 8.2, "5 eV": 8.0}, "plasmonic_quality_−ε1/ε2_at_633_nm": 0.66, "colour_CIELAB": {"L*": 81, "a*": -1, "b*": 7, "C*": 7}, "sunlight_absorbed_by_an_opaque_piece_percent": 36, "daylight_through_a_10_nm_film_percent": 33, "width_of_hyperbolic_range_eV": 0.0, "absorption_of_a_small_sphere_in_water_um2_per_um3": {"400 to 700 nm": 26, "700 to 1350 nm": 5.0}, "mean_interband_ε2_from_800_to_2500_nm": 38}, "ground_state": {"method": "r²SCAN", "program": "dft", "energy_above_hull_meV_per_atom": 17, "magnetic_order": "none"}, "notes_on_the_results": {"notes": ["The free electrons' plasma energy is 3.81 eV (3.2 across c and 4.8 along c). The plasmon is given for light polarised along c, where the crystal conducts best. That polarisation's ε₁ first rises through zero at 2.82 eV, but with an ε₂ of 8.9 that is too damped to count as a plasmon. The lowest zero that is sharp, or has little loss, is the plasmon at 4.54 eV. By axis, the lowest plasmons are: 4.49 eV (a zero at 3.39 eV is too damped) across c and 4.54 eV (a zero at 2.82 eV is too damped) along c.", "Up to 8 eV, the mean ε₂ of the transitions between bands has a local peak of 7.9 at 5.0 eV. For light polarised along c, the ε₂ of the transitions between bands is already over 1 at 0.3 eV, the lowest energy that is looked at, so no onset is given. It is over 1 at the plasmon, so no clear window, in which it would stay under 1, opens there.", "At 633 nm, by axis, ε is −11 + 14i across c and −4.8 + 11i along c. Depending on the polarisation, it reflects 67% across c and 55% along c, a contrast of 12 points.", "Between 0.5 and 5 eV, a small sphere of it in water absorbs with its most prominent peak at 4.36 eV, where its cross-section for each volume is 79 μm² per μm³ and ε is −1.3 + 4.5i. The sphere's plasmon needs ε₁ near −3.5 and a small ε₂.", "From 3.39 eV to 3.54 eV, ε₁ is negative for one polarisation and positive for another, and that is the widest of several such stretches. But to count as hyperbolic it has to be larger in size than ε₂ in both, and no such range is 0.05 eV wide. Within that stretch it comes nearest at 3.48 eV, where ε is 0.59 + 7.5i across c and −1.3 + 8.4i along c."]}, "run_times": {"this_property": ["r²SCAN single point with independent-particle optics (9 atoms, 396 k-points, 135 bands, k·p interpolation between the k-points): 1.7 min on 4 vCPUs (AMD EPYC)."]}}